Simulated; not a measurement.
{"formula": "MgHfPt4Zn2", "space_group": "P4/mmm", "property": "relaxed structure and formation energy", "method": {"name": "r²SCAN", "program": "our DFT code", "known_error": "On alloys and other crystals with few anions or none in our tests, it missed measured formation enthalpies by 0.05 eV per atom and volumes by 1.5% on average. Its competing phases and elements may have used any of our builds. Put on one zero, their energies agreed within 0.13 meV per atom in nine of ten, but about one magnetic run in fifty ended in another state."}, "notes": ["A learned potential took the relaxation's first steps, and DFT finished it. No distortion of lower symmetry was looked for, except any that an order of spins or orbitals brings, so the crystal may be unstable against one.", "The values with spin–orbit coupling rest on a further run, with no atom moved. All the others leave it out. In our tests on six compounds, our DFT code and VASP differed by 0.01 eV per atom on average in the coupling's effect on the formation energy.", "The hull is built from a list of measured and predicted phases of these elements, in the same method. Most of those were relaxed by a learned potential and then loosely by DFT, which in a few left the potential's cell as it was.", "In our tests the cohesive energies of 22 transition metals missed by 0.4 eV per atom on average, and a compound carries its elements' errors in proportion.", "The states at the Fermi level are averaged over about 0.1 eV.", "A label such as Zn1 counts that element's sites, in the structure's order.", "Our list of phases has no other structure of this formula, so none was compared."], "structure": {"cell": {"a": 4.634, "c": 5.796}, "sites": [["Mg", "1a", 0, 0, 0], ["Hf", "1d", 0.5, 0.5, 0.5], ["Pt", "4i", 0, 0.5, 0.2445], ["Zn", "1b", 0, 0, 0.5], ["Zn", "1c", 0.5, 0.5, 0]], "relaxed_in": "r²SCAN", "before_relaxation": {"source": "a calculated one from the Open Quantum Materials Database", "space_group": "P4/mmm", "cell": {"a": 4.666, "c": 5.854}, "sites": [["Mg", "1a", 0, 0, 0], ["Hf", "1d", 0.5, 0.5, 0.5], ["Pt", "4i", 0, 0.5, 0.245], ["Zn", "1b", 0, 0, 0.5], ["Zn", "1c", 0.5, 0.5, 0]]}}, "values": {"formation_energy_eV_per_atom": -0.86, "energy_above_hull_meV_per_atom": 25, "cohesive_energy_eV_per_atom": 5.08, "band_gap_eV": 0.0, "states_at_fermi_level_per_eV_per_atom": 0.28, "unenhanced_sommerfeld_coefficient_mJ_per_K2_per_mol_of_atoms": 0.65, "density_g_per_cm3": 14.86, "volume_Å3_per_atom": 15.56, "magnetic_order": "none", "formation_energy_with_spin_orbit_eV_per_atom": -0.83, "band_gap_with_spin_orbit_eV": 0.0, "states_at_fermi_level_with_spin_orbit_per_eV_per_atom": 0.28, "dimensions_of_bonding": 3, "is_polar": false, "nearest_neighbours_Å": {"Mg–Pt": 2.72, "Pt–Zn": 2.72, "Hf–Pt": 2.75}, "neighbours": {"Mg": "8 Pt at 2.72 Å and 2 Zn at 2.90 Å", "Hf": "8 Pt at 2.75 Å and 2 Zn at 2.90 Å", "Pt": "2 Mg at 2.72 Å, 4 Zn (2 at 2.72 and 2 at 2.75 Å), 2 Hf at 2.75 Å and 2 Pt at 2.83 and 2.96 Å", "Zn1": "8 Pt at 2.75 Å and 2 Mg at 2.90 Å", "Zn2": "8 Pt at 2.72 Å and 2 Hf at 2.90 Å"}, "lowest_mixture_of_other_formulas": [{"formula": "HfPt2Zn", "space_group": "Pmmn", "share_of_atoms": 0.5, "formation_energy_eV_per_atom": -0.991, "structure_is_from": "OQMD"}, {"formula": "MgPt2Zn", "space_group": "I4/mmm", "share_of_atoms": 0.5, "formation_energy_eV_per_atom": -0.78, "structure_is_from": "OQMD"}], "energy_above_that_mixture_meV_per_atom": 25}, "notes_on_the_results": {"notes": ["The formation energy is relative to hcp Mg, hcp Hf, fcc Pt and hcp Zn.", "No lower state came from starting with parallel spins."]}, "run_times": {"relaxation_and_ground_state": ["The learned potential PET-MAD, first guess at the structure, which DFT may not use (8 atoms): 16 s on 4 vCPUs (AMD EPYC).", "Our DFT code, r²SCAN single point, 5 runs (8 atoms): from 9 s (72 k-points, spin-polarised) to 19 s (720 k-points) on 4 vCPUs (AMD EPYC), summing to 64 s.", "Our DFT code, r²SCAN relaxation (8 atoms, 288 k-points, 5 steps): 16 s on 4 vCPUs (AMD EPYC).", "Our DFT code, r²SCAN relaxation (8 atoms, 720 k-points, 4 steps): 12 s on 16 vCPUs (AMD EPYC).", "Our DFT code, r²SCAN single point with band energies (8 atoms, 360 k-points, bands at 174 k-points): 16 s on 4 vCPUs (AMD EPYC).", "Our DFT code, r²SCAN single point with density of states (8 atoms, 245 k-points, 1,960-point k-mesh for the density of states): 15 s on 4 vCPUs (AMD EPYC).", "Our DFT code, r²SCAN+SOC single point with density of states (8 atoms, 245 k-points, 1,960-point k-mesh for the density of states): 26 s on 16 vCPUs (AMD EPYC).", "Together these used 19 vCPU-minutes."]}}